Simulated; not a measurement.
{"film": "amorphous In–Ga–Zn oxide (In:Ga:Zn = 1:4:1)", "defect": "one H in an oxygen vacancy", "method": "Plane-wave PAW DFT in VASP 6.6.1, with the potentials In_d, Ga_d_GW, Zn, O and H, at 450 eV, in a periodic amorphous cell of about 72 metal atoms, made self-consistent at the one k-point (¼, ¼, ¼). Each run begins with a rough one in PBEsol, which in a charged cell gives a BRMIX warning, as it starts from neutral atoms. Every run is a single point at a structure that r²SCAN relaxed in our DFT code, in a cell that a learned potential had quenched. A defect's structure is a minimum from a search about one site. It needn't be the lowest there, nor its charge the stable one. The cell has one defect for about 100 O, and a uniform background cancels any charge. Its O are matched to the perfect film's by the least movement, which also names any vacant site, and a distance from the defect is from the nearest of that site and its H. r²SCAN and LAK are meta-GGAs, and HSE06 is a screened hybrid. A shift is a core electron's binding energy, as XPS sees it, less its element's mean in the perfect cell. An initial-state shift has no hole, and is that of the depth of r²SCAN's 1s level, for the metals too. A shift with the hole comes from the cost in total energy of taking an electron from one atom's O 1s, In 3d, Ga 2p or Zn 2p shell and out of the cell, while the valence electrons relax, without spin, and the atoms and the other core electrons are held. That cost less the 1s level's depth is set against its mean over eight O, or two atoms of that metal, drawn at random from the perfect cell, and the difference is added to the initial-state shift. A defect's cell is aligned with the perfect one on the levels of the half of the atoms that lie furthest from the defect. The atoms described are any hydroxyl's O, the nearest metal to any H on metal and, where electrons are trapped, the nearby metal or pair of metals whose spheres gain most s electrons in r²SCAN. Beside an H, those must also match the metals that hold the electrons in our DFT code. If that leaves no O or no metal, the most changed one is added, which is that within 4 Å whose 1s level the defect moves most, up or down. In, Ga and Zn count as bonded to O within 2.65, 2.35 and 2.5 Å, and to H within 2.45, 2.2 and 2.25, and H to O within 1.3.", "film's_making": "The film is modelled by 8 cubic, periodic and stoichiometric cells of 174 atoms, with no surface and no hydrogen of their own. A learned potential cooled each from a melt, at 10 K/ps from 1,900 to 700 K, at no pressure. r²SCAN relaxed the cells to zero pressure, though a cube keeps a shear stress of about 1 GPa, and aged them: it put a vacancy (neutral, and +2) or a proton at each O, or a hydride beside each metal atom, relaxed, undid that and relaxed again, and kept any form that was over 0.04 eV lower with no O–O or metal–metal bond. A wider search can still find lower ones. A sputtered or ALD film isn't made so, and its structure may differ.", "known_errors": "An initial-state shift can have the wrong sign beside a defect: in our first 450 or so defects, r²SCAN's hole added 0.4 to 1.0 eV at a hydroxyl, and took 0.3 to 1.0 eV from a metal with trapped electrons, 0.2 ± 0.1 from a hydride's metal and 0.1 ± 0.2 from an O beside a vacancy. Beside a charged defect that was alone, with no free carriers, the shifts would be roughly 0.2 eV higher for each positive charge and lower for each negative one, which can be 100% of them, and that isn't added. The few drawn atoms leave the zero of the shifts with a hole unsure by about 0.04 eV, or 8% of a shift of 0.5 eV. In five defects' cells, a cutoff of 600 eV or four k-points moved r²SCAN's shifts by at most 0.01 eV, or 2% of their mean size. Between gases, such shifts were within about 5% of those of PySCF with all electrons, though each metal had only two or three gases. No larger cell was tried, and no second code has repeated a film.", "lab_check": "Against hydroxyls' measured O 1s shifts in eight crystalline hydroxides and oxyhydroxides, r²SCAN's were 14% (0.16 eV) off on average, mostly too small, which passes our bar of 25%. LAK's and HSE06's were 12% off. In amorphous InGaZnO₄, ZnGa₂O₄ and ZnAl₂O₄, seven separations of O 1s from a metal's line, less the same in that metal's own oxide, were 92% (0.23 eV) off in r²SCAN, which misses that bar, though the sources themselves scatter by 0.1 to 0.3 eV. The shifts of metal–metal bonds in GaSe and InSe had the right sign and were 33% too small, but are too few for a test. No shift at a vacancy or a hydride was checked.", "series": "XPS shifts: single H atoms in oxygen vacancies in amorphous In–Ga–Zn oxide (In:Ga:Zn = 1:4:1)", "cell": {"name": "cell 4, site 108", "atoms_with_no_defect": "In12 Ga48 Zn12 O102", "side_Å": 12.87, "film's_density_g/cm³": 5.53}, "charge": "+1", "hydrogen_is": "H on metal", "metals_about_the_vacant_site_in_the_perfect_film": "Ga2Zn", "atoms_within_4_Å_of_the_defect_or_described_below,_by_their_numbers_in_this_cell,_xyz_in_Å": "the vacant site: 0.23 0.11 -0.17; H 173: 0.00 0.00 0.00; Ga 21: -0.90 -1.13 -0.65; Ga 34: 0.39 1.04 1.80; O 152: 2.03 0.32 1.46; O 108: -1.15 1.91 1.33; O 97: 0.36 -2.28 1.22; O 163: -1.65 -0.03 -2.06; Zn 63: -0.43 1.37 -2.47; Ga 39: 1.98 -1.55 1.42; O 157: 0.05 -2.34 -1.69; O 168: -2.47 -1.82 0.02; O 93: 1.46 1.36 -2.96; O 120: -2.25 -0.50 2.54; O 145: 2.92 -2.07 -0.09; Ga 20: 1.85 -2.75 -1.48; O 151: 0.06 0.38 3.53; O 102: -1.20 3.03 -1.75; Ga 49: -2.78 1.20 2.02; O 160: 3.57 0.99 -1.48; Ga 27: 2.81 0.05 -2.90; O 109: -3.62 1.18 0.28; O 80: 1.53 3.69 -0.50; O 154: 0.80 2.77 2.69; Ga 55: 2.92 2.75 -1.34; Ga 57: -3.91 -0.62 -0.16", "about_this_form": ["The perfect film here is a lower form of the cell, to which the search for this defect led, though the drawn atoms are the first form's."], "atoms": [{"line": "O 1s of atom 80", "is": "the most changed O within 4 Å", "neighbours_(and_how_many_O_each_metal_has)": "Ga at 1.88 Å (4 O), Ga at 1.95 Å (5 O), Ga at 1.96 Å (4 O)", "from_the_defect_Å": 3.83, "in_the_perfect_film": "Ga at 1.83 Å (4 O), Ga at 1.90 Å (5 O), Zn at 2.20 Å (5 O)", "moved_from_there_Å": 0.96, "initial-state_shift_in_r²SCAN_eV": 0.74, "of_which_the_change_from_the_perfect_film_eV": 0.9, "shift_with_the_hole_eV": {"r²SCAN": 0.74, "LAK": 0.8, "HSE06": 0.78}}, {"line": "Ga 2p of atom 21", "is": "the nearest metal to an H on metal", "neighbours": "O at 1.84, 1.86 and 1.94 Å; H at 1.58 Å; nearest metal Ga at 3.09 Å", "from_the_defect_Å": 1.58, "in_the_perfect_film": "O at 1.81, 1.84, 1.86 and 1.91 Å; nearest metal Zn at 2.84 Å", "moved_from_there_Å": 0.11, "initial-state_shift_in_r²SCAN_eV": 0.31, "of_which_the_change_from_the_perfect_film_eV": 0.46, "shift_with_the_hole_eV": {"r²SCAN": 0.14, "LAK": 0.15, "HSE06": 0.13}}], "other_atoms_within_4_Å": {"columns": "the atom (and its neighbours), its distance from the defect in Å, its initial-state shift in r²SCAN, and the change in that from the perfect film, in eV", "rows": ["Ga 34 (4 O and 1 H, was 5 O) 2.11 0.58 0.56", "O 152 (InGa2) 2.44 0.38 0.58", "O 108 (Ga3) 2.59 0.19 0.37", "O 97 (Ga2) 2.61 -0.12 0.21", "O 163 (Ga2Zn) 2.64 0.13 0.53", "Zn 63 (4 O, was 5 O) 2.71 0.60 0.91", "Ga 39 (4 O) 2.89 -0.12 0.09", "O 157 (Ga3) 2.89 0.59 0.15", "O 168 (InGa2) 3.07 0.31 -0.01", "O 93 (Ga2Zn) 3.30 0.63 0.33", "O 120 (Ga3) 3.43 -0.16 0.11", "O 145 (Ga3) 3.46 0.59 0.13", "Ga 20 (4 O) 3.54 0.01 -0.04", "O 151 (Ga3) 3.55 0.09 0.20", "O 102 (InGa2Zn) 3.62 0.49 0.40", "Ga 49 (5 O) 3.64 0.28 0.04", "O 160 (Ga3) 3.69 0.67 -0.04", "Ga 27 (4 O) 3.76 0.20 0.03", "O 109 (Ga3) 3.82 0.58 -0.03", "O 154 (Ga4) 3.94 0.93 0.16", "Ga 55 (4 O) 3.95 0.20 0.01", "Ga 57 (4 O) 3.96 0.21 -0.09"]}, "initial-state_shifts_in_r²SCAN_of_the_cell's_101_O": {"mean_change_from_the_perfect_film_of_the_15_within_4_Å_eV": 0.27, "greatest_eV": {"here": 0.98, "at_the_same_sites_in_the_perfect_film": 0.97}, "number_over_+0.8_eV": {"here": 6, "at_the_same_sites_in_the_perfect_film": 5}}, "rough_addition_to_the_shifts_beside_the_defect_if_it_were_alone,_with_no_background_or_free_carriers,_as_a_point_charge_in_the_film's_calculated_static_permittivity_eV": 0.22, "mean_seconds_for_one_hole_on_16_vCPUs,_with_the_last_two_starting_from_r²SCAN's_orbitals": {"the start in PBEsol": 279, "r²SCAN": 472, "LAK": 424, "HSE06": 2916}, "run_times": ["r²SCAN ground state, with core levels and field gradients, in VASP, 2 runs (174 atoms): 717 to 796 s each on 16 vCPUs (AMD EPYC, Intel Xeon).", "single points with a core hole in r²SCAN, then LAK, then HSE06, in VASP, 2 runs (174 atoms): 4,046 to 4,137 s each on 16 vCPUs (AMD EPYC, Intel Xeon).", "LAK ground state, with core levels and field gradients, in VASP (174 atoms): 874 s on 16 vCPUs (AMD EPYC).", "HSE06 ground state, with core levels and field gradients, in VASP (174 atoms): 4,422 s on 16 vCPUs (AMD EPYC)."]}